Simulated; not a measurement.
{"formula": "MgNiGe", "space_group": "I4/mmm", "property": "electric field gradients and quadrupole couplings", "method": {"name": "r²SCAN", "program": "our DFT code", "known_error": "In our tests on 74 crystals, none a known magnet or with a U, 83 quadrupole couplings lay typically 10% from the measured ones, but small ones can be far off, and in four salts with nearly degenerate d orbitals Fe's Mössbauer splittings were mostly 1.6 to 3 times too large."}, "notes": ["The gradients are for atoms at rest. Vzz is the tensor's principal value of largest size. A coupling is the size of eQVzz/h, for the isotope's tabulated quadrupole moment Q (Stone, IAEA, INDC(NDS)-0833, 2021).", "The gradient at Ni is less sure than the known error says. In our repeats of gradients over 0.3 × 10²¹ V/m² that passed our other checks, our DFT code's and VASP's sizes differed by over a quarter at 17 of 48 sites of Ni and 12 of 44 of Ir, against 4% of all others.", "The gradients are those of the magnetic state, whose order, uneven filling of the orbitals or slight distortion can give a site a gradient or an asymmetry that the structure's symmetry forbids. Where it makes a site's atoms differ, the largest is given. An NQR line leaves out the hyperfine field of that order, which would split it."], "caution": "Some of these results are doubtful; see the notes after them.", "structure": {"cell": {"a": 3.932, "c": 12.072}, "sites": [["Mg", "4e", 0, 0, 0.1532], ["Ni", "4c", 0, 0.5, 0], ["Ge", "4e", 0, 0, 0.382]], "relaxed_in": "r²SCAN", "starting_structure": "a calculated one from the Alexandria database"}, "values": {"sites": {"Mg": {"Vzz_1e21_V_per_m2": -0.78, "asymmetry": 0.0, "Vzz_axis": "along c (towards a neighbouring Ge)", "isotope": "25Mg", "quadrupole_coupling_size_MHz": 3.77, "highest_NQR_line_MHz": 1.13}, "Ni": {"Vzz_1e21_V_per_m2": -1.65, "asymmetry": 0.49, "isotope": "61Ni", "quadrupole_coupling_size_MHz": 6.46, "highest_NQR_line_MHz": 3.36}, "Ge": {"Vzz_1e21_V_per_m2": 0.73, "asymmetry": 0.0, "isotope": "73Ge", "quadrupole_coupling_size_MHz": 3.44, "highest_NQR_line_MHz": 0.574}}}, "ground_state": {"method": "r²SCAN", "program": "our DFT code", "energy_above_hull_meV_per_atom": 29, "magnetic_order": "ferromagnetic", "kind_of_order_is_decided_in_this_method": false}, "notes_on_the_results": {"notes": ["At Ni and Ge, a coarser mesh of k-points may change the gradient by up to a quarter, or by 0.04 × 10²¹ V/m² where it is small.", "The remaining notes are on the crystal's structure and ground state.", "The crystal lies 29 meV per atom above another structure of this formula, a measured one (COD 4335168) in space group Pnma.", "The magnetic order is undecided, since the lowest states are too close to rank with confidence. DFT often gives a metal weak moments that the real one lacks, so this one's may not be real."]}, "run_times": {"this_property": ["Our DFT code, r²SCAN single point with electric field gradients, 2 runs (6 atoms, spin-polarised): 16 s (2,048 k-points) and 88 s (4,608 k-points) on 16 vCPUs."]}}